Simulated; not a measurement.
{"formula": "CsRb2PuF6", "space_group": "P2_1/c", "property": "relaxed structure and formation energy", "method": {"name": "r²SCAN+U (U = 1 eV on Pu)", "program": "dft", "known_error": "On 18 oxides and halides of Np and Pu in our tests, each left out of the fit of its elements' energies, it missed measured formation enthalpies by 0.04 eV per atom on average, but, partly against estimated enthalpies, it put some halides 0.05 to 0.27 too low."}, "notes": ["A learned potential took the relaxation's first steps, and DFT finished it. No distortion of lower symmetry was looked for, except any that an order of spins or orbitals brings, so the crystal may be unstable against one.", "The values with spin–orbit coupling rest on a further run, with no atom moved and the spins started along c. All the others leave it out.", "The hull is built from a list of measured and predicted phases of these elements, in the same method. Most of those were relaxed by a learned potential and then loosely by DFT, which in a few left the potential's cell as it was.", "The energies of the metals with a U, and of O₂, F₂ and Cl₂, each have a shift that is fitted to measured formation enthalpies.", "The density takes Pu's mass number as 244.", "A label such as F1 counts that element's sites, in the structure's order.", "The formation energy is relative to bcc Cs, bcc Rb, Pu's fitted energy and F₂'s fitted energy.", "Our list of phases has no other structure of this formula, so none was compared.", "The moments on plutonium are the spins alone, without the orbital moment, which opposes the spin and is usually as large or larger. The real moments on plutonium, and their order, may be quite different, or they may vanish. With five 5f electrons plutonium's real moment is about 1 μB at most, and with six it is zero, so a larger spin here doesn't mean a larger real moment.", "Plutonium has no stable isotope, so this crystal is radioactive.", "The formation energy isn't corrected for spin–orbit coupling.", "In our tests on NpO₂ and PuO₂, the gap in r²SCAN+U was 0.9 to 1.4 eV too narrow (against the measured gaps in McCleskey et al., J. Appl. Phys. 113, 013515, 2013).", "With spin–orbit coupling a gap in r²SCAN+U is usually too narrow, so it needn't be nearer the real one than the gap without.", "r²SCAN+U can choose the wrong magnetic order, or give one to a crystal that really has none."], "caution": "Some of these results are doubtful; see the notes after them.", "structure": {"cell": {"a": 6.803, "b": 7.15, "c": 11.487, "beta": 124.01}, "sites": [["Cs", "2a", 0, 0, 0], ["Rb", "4e", 0.2165, 0.0422, 0.7299], ["Pu", "2d", 0.5, 0, 0.5], ["F", "4e", 0.1833, 0.1558, 0.4706], ["F", "4e", 0.2329, 0.748, 0.8969], ["F", "4e", 0.4187, 0.1007, 0.2888]], "relaxed_in": "r²SCAN+U (U = 1 eV on Pu)", "before_relaxation": {"source": "a calculated one from the Alexandria database", "space_group": "P2_1/c", "cell": {"a": 6.873, "b": 7.179, "c": 11.752, "beta": 123.95}, "sites": [["Cs", "2a", 0, 0, 0], ["Rb", "4e", 0.2187, 0.0393, 0.7297], ["Pu", "2d", 0.5, 0, 0.5], ["F", "4e", 0.1829, 0.1563, 0.4686], ["F", "4e", 0.2405, 0.7495, 0.9023], ["F", "4e", 0.4125, 0.095, 0.2901]]}}, "values": {"formation_energy_eV_per_atom": -3.413, "energy_above_hull_meV_per_atom": 34, "band_gap_eV": 2.14, "gap_is_direct": true, "least_direct_gap_eV": 2.14, "density_g_per_cm3": 4.75, "volume_Å3_per_atom": 23.16, "magnetic_order": "ferromagnetic", "kind_of_order_is_decided_in_this_method": false, "net_moment_μB_per_formula_unit": 5.0, "band_gap_with_spin_orbit_eV": 1.68, "dimensions_of_bonding": 3, "is_polar": false, "nearest_neighbours_Å": {"Pu–F": 2.28, "Rb–F": 2.77, "Cs–F": 2.86}, "neighbours": {"Cs": "6 F (2 at 2.86, 2 at 3.01 and 2 at 3.04 Å) [CsF₆ octahedron, angles 74 to 106°]", "Rb": "7 F (6 at 2.77 to 2.97 and 1 at 3.61 Å) [1 more F at 4.09 Å]", "Pu": "6 F (4 at 2.28 and 2 at 2.33 Å) [PuF₆ octahedron, angles 84 to 96°]", "F1": "1 Pu at 2.28 Å, 3 Rb (1 at 2.77, 1 at 2.97 and 1 at 3.61 Å) and 1 Cs at 2.86 Å", "F2": "1 Pu at 2.33 Å, 2 Rb at 2.81 and 2.94 Å and 1 Cs at 3.04 Å", "F3": "1 Pu at 2.28 Å, 2 Rb at 2.80 Å and 1 Cs at 3.01 Å"}, "shortest_distances_of_other_pairs_Å": {"Cs–Rb": 3.94}, "lowest_mixture_of_other_formulas": [{"formula": "Rb2PuF5", "space_group": "Pnma", "share_of_atoms": 0.4, "formation_energy_eV_per_atom": -3.592, "structure_is_from": "Alexandria"}, {"formula": "Cs2PuF5", "space_group": "Pnma", "share_of_atoms": 0.4, "formation_energy_eV_per_atom": -3.586, "structure_is_from": "Alexandria"}, {"formula": "RbF", "space_group": "Fm-3m", "share_of_atoms": 0.2, "formation_energy_eV_per_atom": -2.881, "structure_is_from": "the Materials Project"}], "energy_above_that_mixture_meV_per_atom": 34}, "notes_on_the_results": {"notes": ["The lowest orders that were compared lie within 1 meV per magnetic atom of each other, so in this method the crystal would order only below about 10 K, if at all, unless other pairs of spins couple more strongly.", "The magnetic order is undecided, since the lowest states are too close to rank with confidence.", "The gap depends on the order: in r²SCAN+U and on the same k-points, another state, with opposed spins and no net moment, has a gap that is 0.06 eV wider.", "Occupations of the f shells' natural orbitals, out of 1 for each spin, with U = 1 eV on Pu: Pu, majority 1.00, 0.99 × 4, 0.06 × 2 and minority 0.05, 0.04, 0.03, 0.02 × 3, 0.00. These 5f orbitals are found without spin–orbit coupling, which would mix them, so the real states are combinations of them.", "The electrons with a U may settle in several states, and this is the lowest that a search found in this cell.", "The band gap is direct, at Γ. Both edges of the gap belong to the majority spin."]}, "run_times": {"relaxation_and_ground_state": ["The learned potential PET-OMat, first guess at the structure, which DFT may not use (20 atoms): 9 s on 4 vCPUs (AMD EPYC).", "r²SCAN+U single point, 8 runs (20 atoms, spin-polarised): from 50 s (12 k-points, light settings) to 4.8 min (24 k-points) on 4 vCPUs (Intel Xeon), summing to 15 min.", "r²SCAN+U single point, 9 runs (spin-polarised): from 27 s (20 atoms, 18 k-points, light settings) to 2.1 min (20 atoms, 96 k-points) on 16 vCPUs (Intel Xeon), summing to 9.3 min.", "r²SCAN+U search for the lowest filling of the orbitals, 2 runs (20 atoms, 8 k-points, spin-polarised, light settings): 57 to 92 s each on 4 vCPUs (Intel Xeon).", "r²SCAN+U relaxation (20 atoms, 24 k-points, spin-polarised, 7 steps): 3.4 min on 16 vCPUs (Intel Xeon).", "r²SCAN+U single point with band energies, 3 runs (20 atoms, spin-polarised): from 45 s (18 k-points, bands at 14 k-points) to 3.0 min (96 k-points, bands at 69 k-points) on 16 vCPUs (Intel Xeon), summing to 6.2 min.", "r²SCAN+U+SOC single point with band energies, 2 runs (20 atoms, 18 k-points): 5.0 min (bands at 14 k-points) and 15 min (with a search for the band edges over many further k-points) on 16 vCPUs (Intel Xeon).", "Together these used 12 vCPU-hours."]}}